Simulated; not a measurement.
{"formula": "AgMgInSe3", "space_group": "Cm", "property": "quasiparticle band gap", "method": {"name": "G₀W₀ from r²SCAN with the DFT code's correction for the incomplete basis, without phonons or spin–orbit coupling, but for the values that name the coupling", "program": "The DFT code, with the basis correction from", "known_error": "In our tests on 29 compounds of Ag, G₀W₀ from r²SCAN with the basis correction and the self-energy's diagonal alone missed 16 measured band gaps by 0.2 eV on average (by 7% in the median) and by 0.4 at worst, and was too wide in 4 and too narrow in 12. It lay from 0.27 eV below to 0.70 eV above the 13 measured optical gaps, which excitons can lower, and differed from them by 9% in the median. Spin–orbit coupling was included in those tests."}, "notes": ["For the gap with spin–orbit coupling, each band edge is moved as the coupling moves it in r²SCAN.", "Coordinates of k are in the reciprocal axes of the conventional cell."], "caution": "Some of these results are doubtful; see the notes after them.", "values": {"band_gap_eV": 1.58, "gap_type": "indirect, but nearly direct", "valence_top_at": "zone-boundary point k = (1, 0, 0)", "conduction_bottom_at": "Γ", "least_direct_gap_eV": 1.61, "least_direct_gap_at": "Γ", "numerical_error_eV": 0.25, "quasiparticle_weight_at_valence_top": 0.76, "quasiparticle_weight_at_conduction_bottom": 0.8, "gap_between_the_same_states_in_r²SCAN_eV": 0.69, "gap_between_the_same_states_with_bare_exchange_eV": 6.8, "band_gap_with_spin_orbit_eV": 1.58, "least_direct_gap_with_spin_orbit_eV": 1.6}, "structure": {"cell": {"a": 14.105, "b": 4.231, "c": 6.042, "beta": 115.62}, "sites": [["Ag", "2a", 0, 0, 0], ["Mg", "2a", 0.3367, 0, 0.3397], ["In", "2a", 0.6652, 0, 0.652], ["Se", "2a", 0.1716, 0, 0.9194], ["Se", "2a", 0.4973, 0, 0.2547], ["Se", "2a", 0.8312, 0, 0.5721]], "relaxed_in": "r²SCAN+rVV10", "starting_structure": "a calculated one, made by putting other elements into a structure from the Materials Project or the Crystallography Open Database and relaxing it with the learned potential PET-OMat"}, "ground_state": {"method": "r²SCAN+rVV10", "program": "dft", "energy_above_hull_meV_per_atom": 26, "band_gap_eV": 0.66, "magnetic_order": "none"}, "notes_on_the_results": {"notes": ["G₀W₀ starts from r²SCAN without rVV10, whose gap on this structure is 0.69 eV.", "Other k-points, in another valley or along a flat band, lie so near an edge in energy that whether the gap is direct is too close to tell. Taken at face value, the valence band is 0.03 eV lower at Γ than at the zone-boundary point k = (1, 0, 0).", "On 240 k-points, with the screening and the empty bands cut off at 100 eV, G₀W₀'s gap is an unconverged 1.29 eV between the final edge states. Extrapolating the mesh, from 72 and 240 points, changes that by +0.02 eV. The DFT code's own correction for the incomplete basis, taken from two further runs on 72 k-points, one without it and one with it and with the program's own choice of bands and screening cutoff, changes it by +0.27 eV. The numerical error is about ±0.25 eV, mostly from the basis. The basis's share of that error isn't measured for this crystal, but is taken as 40% of the correction, and at least 0.25 eV.", "The compact d levels of Ag converge very slowly with the basis in GW, so where they form a band edge, the gap rests on the DFT code's correction for that basis, and may be off by a few tenths of an eV.", "Spin–orbit coupling changes r²SCAN's gap by under 0.02 eV.", "As is usual, this G₀W₀ takes only the self-energy's diagonal, and linearises the quasiparticle equation. The weights Z are from the runs without the basis correction.", "The DFT code gives the quasiparticle levels and their correction for the basis, and our own scripts extrapolate them in k-points and interpolate them onto a denser mesh of k-points."]}, "run_times": {"this_property": ["G₀W₀@r²SCAN quasiparticle energies with their ground state, 2 runs (6 atoms, 414 bands, 100 eV screening cutoff): 12 s (48 k-points) and 21 s (72 k-points) on 16 vCPUs (AMD EPYC).", "G₀W₀@r²SCAN quasiparticle energies with their ground state (6 atoms, 240 k-points, 414 bands, 100 eV screening cutoff): 74 s on 60 vCPUs (AMD EPYC).", "r²SCAN+rVV10 single point with band energies, 2 runs (6 atoms, 135 k-points): 9 s (bands at 27 k-points) and 15 s (bands at 61 k-points) on 4 vCPUs (AMD EPYC).", "G₀W₀@r²SCAN quasiparticle energies without the basis correction, with their ground state (6 atoms, 72 k-points, 414 bands, 100 eV screening cutoff): 4.8 min on 4 vCPUs (Intel Xeon).", "G₀W₀@r²SCAN quasiparticle energies with the basis correction, with their ground state (6 atoms, 72 k-points, 261 bands, 100 eV screening cutoff): 4.3 min on 4 vCPUs (Intel Xeon).", "r²SCAN single point, 2 runs (6 atoms): 5 s (60 k-points) and 15 s (243 k-points) on 4 vCPUs.", "r²SCAN single point with band energies (6 atoms, 135 k-points, bands at 205 k-points): 7 s on 16 vCPUs (AMD EPYC).", "r²SCAN single point with band energies (6 atoms, 135 k-points, bands at 10 k-points): 6 s on 4 vCPUs (AMD EPYC 9R45).", "r²SCAN+SOC single point with band energies (6 atoms, 120 k-points, with a search for the band edges over many further k-points): 11 s on 16 vCPUs (AMD EPYC).", "Together these used 2.1 vCPU-hours."]}}